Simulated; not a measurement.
{"property": "capture of carriers at a defect's level", "host": "bixbyite In₂O₃", "formula": "In2O3", "space_group": "Ia-3", "defect": "Mo on a site of In next to an interstitial H", "symbol": "Mo_In–H_i", "level": "(+3/+2)", "lies_on": "site 2 of In's 2 kinds (6 O at a mean 2.19 Å in the crystal)", "series": ["Capture at the levels of Mo_In–H_i in bixbyite In₂O₃", "Capture at the (+3/+2) level of Mo_In in bixbyite In₂O₃, alone and with a neighbouring defect", "Capture at the (+3/+2) level of H_i in bixbyite In₂O₃, alone and with a neighbouring defect"], "method": "Every value is calculated by DFT, and not measured, in our plane-wave PAW DFT code. Each is under its method's name: the screened hybrid HSE06; DD-r²SCAN, which is r²SCAN with a share of 1/ε∞ = 0.232 of unscreened exact exchange; the middle-range hybrid HISS; or plain r²SCAN, whose gap is too narrow. The cell has 160 sites, on r²SCAN's lattice, with one mean-value k-point and smooth cutoffs centred on 510 eV (HSE06 and HISS) and 540 eV (DD-r²SCAN and r²SCAN). Each charge's start came from a search of many sites, shapes and spins in r²SCAN and HSE06, on an earlier build. HSE06 relaxed those starts. To find two states that a downhill path joins, one charge's structure is then given the other charge and relaxed. Each method relaxed both states at those spins, and followed each along the line through the minima, with closed shells kept unpolarised. Lower electronic states were searched for at both minima's structures, and not at the other points. The points take a looser SCF tolerance than the default, which moved a test's energy by under 0.2 meV. Where the carrier leaves its orbital on the defect, the difference of the two curves is extended as a straight line. Levels have Kumagai and Oba's correction (Phys. Rev. B 89, 195205), and count from that method's own band edges. The ions beyond the cell are added, as a second vibration that a point charge displaces, to the relaxation energies, Huang–Rhys factors, light, barriers and cross-sections. Cross-sections follow Alkauskas, Yan and Van de Walle (Phys. Rev. B 90, 075202), on each method's anharmonic curves. All take HSE06's electron–phonon coupling with the bands within 26 meV of the edge, uncorrected for the cell's charge, and a point charge's Sommerfeld factor at HSE06's harmonic mean mass. That analysis is by our own code. There is no spin–orbit coupling, dispersion term, vibrational entropy or narrowing of the gap by vibrations.", "lab_check": {"result": "This kind missed most of the marks that were set before it was compared with measurements. Only its levels passed. The figures are HSE06's, mostly for Si, Ge and GaN, and no gate oxide or silicon nitride was checked.", "levels": "Passed in HSE06 and DD-r²SCAN, and missed in the other two. 55 of 57 were found, and missed by 0.13 eV on average (10% of the gap), and by up to 0.67. DD-r²SCAN's missed by 0.13, HISS's by 0.18 and r²SCAN's by 0.28. Differences within a host missed by 0.14 eV, which is 90% of their mean size, though those over 0.2 eV had the right sign in 93% of pairs. The only three in oxides (Ga₂O₃ and ZnO) were all about 0.4 eV too shallow (34 to 71% of their depth). HSE06's gaps of GaN and AlN are 8% too narrow, and the other hybrids' 5 to 16% too wide. Oxides' gaps may be further off.", "relaxation_energies": "Missed. 20 were too large by 0.17 eV on average (53% of the measured mean), as an offset and not a factor, and the other hybrids' were larger still. In GaN about 0.07 eV of that comes from how the measured ones are defined. Changes within a host were good to 28%, and those over 0.1 eV had the right sign in 96% of pairs. Ten phonon energies were 37% too low, largely as they leave out the ions beyond the cell.", "light": "Missed. All 16 energies were too low, by 0.45 eV on average (17%; DD-r²SCAN's missed by 12% and HISS's by 11%) and by up to 1.3 in ZnO, though changes over 0.2 eV within a host all had the right sign. Ten widths in GaN were within 11% on average, but their order was unreliable.", "cross_sections": "Missed badly. 30 of 44 got a value. The 16 that release under three times their relaxation energy were off by a median factor of 10, and by up to 10⁵. The other 14 were off by a median factor of about 6,000, and by up to 10¹⁰ or more, nearly all too low, as were all 7 at attractive centres.", "barriers": "Missed. The cross-sections' own had a value for only 11, which missed by 0.02 eV on average, or as much as their size. Of the 16 classical barriers on the curves, 8 were under 0.1 eV, and the rest were 0.12 to 2.3 eV. So a high barrier or a small cross-section here doesn't show that the real capture is slow."}, "known_error": "A random sample, of 69 levels of 25 defects, was repeated in HSE06 in a cell about twice as large, at one k-point. In gaps over 2 eV the levels moved by 0.3% of the gap on average, the relaxation energies by 1.5% of their mean and the barriers by 5% of theirs. In narrower gaps those were 1.3%, 7% and 27%, the last mostly in a few cases. Cross-sections typically moved under twofold, but at worst by over 10⁵ (in Ge). By the later, fuller set of those repeats, about one in nine distances between the minima, and one in seven Huang–Rhys factors, moved by 10% or more. Searching 26 crossings in all coordinates changed their barriers by about 20% of their mean, and lowered 5 by over 0.1 eV. In a small cell, VASP's HSE06 repeated 172 sums of the two relaxation energies to 0.3% of their mean in the wider gaps, and to 0.5% in the narrower. In one more it ended in another electronic state, and was 55% higher. A barrier that rests on an extended curve is rough. Searching 61 defects again, with three times the random moves, found a lower state at 7 of their 183 stable charges (4%).", "definitions": "Q is the mass-weighted distance along the straight line from the higher charge's minimum (x = 0) to the lower's (x = 1). A charge's relaxation energy is its energy at the other's structure above its own minimum. Its phonon energy is from the cell's curvature along Q about that minimum, and its Huang–Rhys factor counts the phonons in its relaxation. A barrier on the curves is the least classical energy at which the two states meet, with the carrier at its band's edge. Tunnelling or a crossing off the line can make a real activation energy far lower, and a repulsive centre's field adds to it. Marcus's is (released − λ)²/4λ, for the mean relaxation energy λ, where the two are within twofold. A capture is inverted if it releases more than the final charge's relaxation energy. Light's energies are vertical ones, between the level and that band's edge. They're given where they lie in the gap and both charges keep the carrier on the defect, and don't show that it glows. A width is at half height, for a Gaussian. It takes one vibration along the line for all those in the cell, and so is narrower than they would give wherever soft and stiff ones both take part. A cross-section is for direct capture by many phonons alone, into one final structure, and is the coefficient over √(3kT/m), with the density-of-states mass. It leaves out capture through excited or hydrogen-like states, other vibrations, Auger capture and light, so a real one can be far larger. The carrier is taken to be in its band, though many oxides trap holes by themselves. A host's atom between the sites, with an empty site beside it, has sometimes just swung aside by about 1 Å, with its bonds whole. A small v is a vacancy.", "notes_with_values_in_HSE06_unless_they_name_another_method": ["In this host HSE06 traps a hole with no defect, about 0.12 eV from its band's edge. So a defect binds one only by as much as its level is deeper than that.", "Some of these results are doubtful; see the notes after them."], "band_gap_eV": {"HSE06": 2.6, "DD-r²SCAN": 3.52, "HISS": 3.55, "r²SCAN": 1.67}, "level_above_valence_band_eV": {"HSE06": 2.0, "DD-r²SCAN": 2.29, "HISS": 2.25, "r²SCAN": 1.38}, "distance_between_the_minima_u½Å": {"HSE06": 2.02, "DD-r²SCAN": 2.04, "HISS": 2.13, "r²SCAN": 1.85}, "longest_move_of_an_atom_Å": {"HSE06": 0.19, "DD-r²SCAN": 0.19, "HISS": 0.2, "r²SCAN": 0.18}, "part_of_each_relaxation_energy_from_ions_beyond_the_cell_eV": 0.22, "states": [{"charge": 3, "net_spin_μB": 1, "structure_in_HSE06": "One H lies between the sites, with 1 O at 0.99 Å. One Mo lies on a 6-fold site of In, with 6 O at 1.86 to 2.20 Å. Those two atoms are 3.01 Å apart.", "relaxation_energy_eV": {"HSE06": 1.03, "DD-r²SCAN": 1.08, "HISS": 1.17, "r²SCAN": 0.89}, "phonon_energy_meV": {"HSE06": 44, "DD-r²SCAN": 45, "HISS": 45, "r²SCAN": 43}, "Huang_Rhys_factor": {"HSE06": 22.0, "DD-r²SCAN": 22.0, "HISS": 24.0, "r²SCAN": 18.0}}, {"charge": 2, "net_spin_μB": 2, "structure_in_HSE06": "One H lies between the sites, with 1 O at 0.98 Å. One Mo lies on a 6-fold site of In, with 6 O at 2.00 to 2.17 Å. Those two atoms are 3.00 Å apart.", "relaxation_is_a_rough_one_from_an_extended_curve_in": "HSE06 and r²SCAN", "relaxation_energy_eV": {"HSE06": 1.07, "DD-r²SCAN": 1.16, "HISS": 1.25, "r²SCAN": 0.75}, "phonon_energy_meV": {"HSE06": 41, "DD-r²SCAN": 42, "HISS": 42, "r²SCAN": 41}, "Huang_Rhys_factor": {"HSE06": 24.0, "DD-r²SCAN": 25.0, "HISS": 28.0, "r²SCAN": 16.0}}], "electron_capture": {"reaction": "Mo_In–H_i(+3) + e⁻ → Mo_In–H_i(+2)", "centre": "attractive", "energy_released_eV": {"HSE06": 0.61, "DD-r²SCAN": 1.23, "HISS": 1.29, "r²SCAN": 0.29}, "barrier_rests_on_an_extended_curve_in": "HSE06, DD-r²SCAN and r²SCAN", "barrier_on_the_curves_eV": {"HSE06": 0.05, "DD-r²SCAN": 0.0, "HISS": 0.0, "r²SCAN": 0.08}, "Marcus's_barrier_eV": {"HSE06": 0.05, "DD-r²SCAN": 0.0, "HISS": 0.0, "r²SCAN": 0.09}, "emitted_light_eV": {"DD-r²SCAN": 0.07}, "absorbed_light_that_frees_the_carrier_eV": {"HSE06": 1.63, "DD-r²SCAN": 2.31, "HISS": 2.46, "r²SCAN": 1.17}, "direct_multiphonon_cross_section_at_300_K_cm²": {"HSE06": 1.4e-14, "DD-r²SCAN": 1.1e-13, "HISS": 1.1e-13, "r²SCAN": 4.8e-15}, "its_range_among_the_hybrids_in_decades": 0.9, "in_HSE06": {"coupling_eV_per_u½Å": 0.032, "coupling_taken_at": "Mo_In–H_i(+2)", "Sommerfeld_factor_at_300_K": 22.0, "coefficient_at_300_K_cm³_per_s": 3.5e-07, "cross_section_cm²": {"150 K": 1.9e-14, "450 K": 1.2e-14}, "its_activation_energy_near_300_K_eV": -0.01}}, "hole_capture": {"reaction": "Mo_In–H_i(+2) + h⁺ → Mo_In–H_i(+3)", "centre": "repulsive", "energy_released_eV": {"HSE06": 2.0, "DD-r²SCAN": 2.29, "HISS": 2.25, "r²SCAN": 1.38}, "barrier_rests_on_an_extended_curve_in": "HSE06, DD-r²SCAN, HISS and r²SCAN", "barrier_on_the_curves_eV": {"r²SCAN": 0.08}, "Marcus's_barrier_eV": {"HSE06": 0.21, "DD-r²SCAN": 0.31, "HISS": 0.23, "r²SCAN": 0.1}, "emitted_light_eV": {"HSE06": 0.97, "DD-r²SCAN": 1.21, "HISS": 1.09, "r²SCAN": 0.5}, "its_width_at_0_K_eV": {"HSE06": 0.48, "DD-r²SCAN": 0.5, "HISS": 0.51}, "absorbed_light_that_frees_the_carrier_eV": {"DD-r²SCAN": 3.45, "HISS": 3.5}, "doubts_on_the_cross_section": "A point charge overstates the repulsion of so heavy or weakly screened a carrier.", "direct_multiphonon_cross_section_at_300_K_cm²": {"HSE06": "under 1e-24", "DD-r²SCAN": "under 1e-24", "HISS": "under 1e-24", "r²SCAN": "under 1e-24"}, "in_HSE06": {"coupling_eV_per_u½Å": 0.015, "coupling_taken_at": "Mo_In–H_i(+2)", "Sommerfeld_factor_at_300_K": 2.3e-10}}, "agreement_between_methods": {"the_level_lies": {"in the gap's upper half": "HSE06, DD-r²SCAN, HISS and r²SCAN"}, "the_lower_barrier_on_the_curves_is": {"the electron's": "HSE06, DD-r²SCAN and HISS", "neither, within 0.05 eV or both too high": "r²SCAN"}, "the_electron's_capture_is": {"not inverted": "HSE06 and r²SCAN", "inverted": "DD-r²SCAN and HISS"}, "the_hole's_capture_is": {"inverted": "HSE06, DD-r²SCAN, HISS and r²SCAN"}, "range_of_λ_among_the_hybrids_as_percent_of_its_mean": 14}, "atoms_in_HSE06": {"orbital_that_takes_the_carrier": "By Löwdin's projections at x = 0.5 and one k-point, which can make like atoms differ, it has 68% on Mo1 (mostly d), 6% on O3 (mostly p) and 6% on O4 (mostly p), and 1% on the half of the atoms that is furthest from the defect.", "bonds_and_near_distances_that_change_most_Å_from_+3_to_+2": ["In4–O3 2.428 → 2.264", "In2–O4 2.421 → 2.260", "O3–Mo1 1.865 → 2.006", "O4–Mo1 1.882 → 2.024", "In5–O3 2.435 → 2.298", "In3–O4 2.438 → 2.305"], "columns": "atom | place at x = 0, in Å from the defect's middle | move to x = 1, in Å | moments at x = 0 and 1, in μB | Bader charges likewise", "nearest_atoms": ["H1 | -1.50 0.09 0.09 | -0.02 0.00 0.01 | 0.00 0.00 | 0.61 0.61", "Mo1 | 1.50 -0.09 -0.09 | -0.04 0.00 0.00 | 0.80 1.61 | 2.64 2.34", "O1 | -1.84 0.71 0.78 | -0.06 -0.01 -0.01 | 0.00 0.00 | -1.31 -1.32", "O2 | -2.02 -1.02 -1.15 | -0.06 -0.01 -0.02 | 0.00 0.00 | -1.32 -1.33", "O3 | 0.90 -1.25 -1.43 | -0.15 -0.07 -0.09 | 0.00 0.03 | -1.19 -1.26", "O4 | 0.91 1.08 1.25 | -0.15 0.07 0.09 | 0.00 0.03 | -1.21 -1.27", "O5 | 2.84 -1.00 0.94 | 0.05 -0.02 0.02 | 0.04 0.05 | -1.24 -1.28", "O6 | 2.85 0.81 -1.13 | 0.05 0.02 -0.02 | 0.05 0.06 | -1.24 -1.28", "O7 | 0.22 -1.45 1.07 | 0.01 0.01 -0.01 | 0.01 0.02 | -1.30 -1.30", "O8 | 0.23 1.28 -1.26 | 0.01 -0.01 0.00 | 0.01 0.02 | -1.30 -1.30", "In1 | -3.78 -0.13 -0.14 | -0.01 0.00 0.00 | 0.00 0.00 | 1.97 1.97", "In2 | -0.74 -0.16 2.52 | 0.04 0.05 -0.01 | 0.01 0.02 | 1.98 1.98", "In3 | -0.71 2.54 0.16 | 0.02 -0.02 0.03 | 0.00 0.01 | 1.98 1.98", "In4 | -0.80 -0.04 -2.66 | 0.04 -0.04 0.01 | 0.01 0.02 | 1.97 1.97", "In5 | -0.78 -2.66 -0.38 | 0.02 0.01 -0.03 | 0.00 0.01 | 1.97 1.97"]}, "curves_in_HSE06": {"columns": "x | Q in u½Å | the cell's energy in eV above its own minimum, of Mo_In–H_i(+3) | of Mo_In–H_i(+2). Brackets mark a point that the curve leaves out, as one charge's electrons are changing their state there or before it, and a dash one that wasn't obtained.", "points": ["-1.49 | -3.00 | (2.244) | (3.116)", "-1.13 | -2.28 | 1.424 | (1.917)", "-0.77 | -1.55 | 0.623 | (1.125)", "-0.40 | -0.81 | 0.157 | (0.669)", "0.00 | 0.00 | 0.000 | (0.519)", "0.25 | 0.50 | 0.056 | 0.480", "0.50 | 1.01 | 0.217 | 0.211", "0.75 | 1.51 | 0.471 | 0.052", "1.00 | 2.02 | 0.804 | 0.000", "1.41 | 2.84 | (1.401) | 0.136", "1.86 | 3.76 | – | 0.597", "2.32 | 4.68 | – | 1.401", "2.80 | 5.65 | – | 2.605"]}, "host_crystal": {"primitive_cell_Å": ["5.0785 5.0785 5.0785", "5.0785 -5.0785 -5.0785", "-5.0785 5.0785 -5.0785"], "supercell_matrix": [[-1, 1, 0], [-1, -1, -2], [-1, -2, -1]], "nearest_image_Å": 14.4, "means_over_directions_in_r²SCAN": {"optical_permittivity": 4.31, "static_permittivity": 10.5, "mean_longitudinal_optical_phonon_meV": 70}, "masses_of_one_band_and_valley_in_HSE06": {"electron": {"density_of_states": 0.22, "harmonic_mean": 0.22}, "hole": {"density_of_states": 5.0, "harmonic_mean": 4.4}}}, "notes_on_the_results": {"notes_with_values_in_HSE06_unless_they_name_another_method": ["At the other charge's structure Mo_In–H_i(+2) has a lower electronic state than the one whose values are given: by 0.05 eV in DD-r²SCAN (net spin 2 μB).", "In the search for starts this pair at +3 and +2 lay above its separated parts at every Fermi level, so there it isn't bound, and would last only while they can't move.", "When the lowest Mo_In–H_i(+3) was given an electron, a carrier stayed spread over the cell as it relaxed."]}, "run_times": ["HSE06 relaxation and search for lower electronic states in our DFT code, 4 runs (161 atoms): 36 to 49 s each on one H100.", "HSE06 in our DFT code: both charges' relaxations, the points of both curves, and the searches for lower electronic states (161 atoms): 350 s on one H100.", "HSE06 relaxation of the perfect supercell, and band edges in the primitive cell, in our DFT code (160 atoms): 18 s on one H200.", "HSE06 electron–phonon couplings with the band edges in our DFT code (161 atoms): 177 s on one H100.", "DD-r²SCAN in our DFT code: both charges' relaxations, the points of both curves, and the searches for lower electronic states (161 atoms): 415 s on one H100.", "DD-r²SCAN relaxation of the perfect supercell, and band edges in the primitive cell, in our DFT code (160 atoms): 17 s on one H100.", "HISS in our DFT code: both charges' relaxations, the points of both curves, and the searches for lower electronic states (161 atoms): 416 s on one H100.", "HISS relaxation of the perfect supercell, and band edges in the primitive cell, in our DFT code (160 atoms): 38 s on one H200.", "r²SCAN in our DFT code: both charges' relaxations, the points of both curves, and the searches for lower electronic states (161 atoms): 1,586 s on 32 vCPUs (AMD EPYC 9755).", "r²SCAN relaxation of the perfect supercell, and band edges in the primitive cell, in our DFT code (160 atoms): 28 s on 32 vCPUs (AMD EPYC)."]}